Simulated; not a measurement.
{"series": "The ions of ScH₃₋ₙ(NMe2)ₙ, in the gas", "what_changes": "the number of H ligands that NMe2 replaces, n", "about": "These values are gathered from the members' own records, and the series may have further members that aren't given here. A pair of members is compared in the methods that have both. The methods disagree on it if two put it in opposite orders, each by more than any stated margin, and it's otherwise too close to tell if one is within that margin. Signs are counted likewise. A percentage is null where the mean size is within the margin. Agreement between methods doesn't show that they're right.", "quantities": [{"quantity": "the vertical ionisation energy, in eV", "methods_and_checks": ["Single points in PySCF, in a triple-zeta basis with diffuse functions (quadruple zeta for CCSD(T)), on ωB97X-D3(BJ) structures, with a shared spin–orbit shift and, unless the value is vertical, zero-point energy. A member may never have been made. The check that follows covers only the members that are marked as within it. On 24 measured vertical ionisation energies of transition metals' compounds (d⁰ and d¹⁰ halides and oxides, metallocenes and two carbonyls), ωB97M-V is off by a mean of 0.22 eV (2.3%), which passes the limit of 5% that was set beforehand, as do its trends."], "members": [{"member": "ScH3", "ωB97M-V": 10.1, "PBE0-D3(BJ)": 9.81, "r²SCAN-D4": 9.69, "B2GP-PLYP-D3(BJ)": 10.01, "CCSD(T)": 10.13}, {"member": "ScH(NMe2)2", "ωB97M-V": 8.0, "PBE0-D3(BJ)": 7.6, "r²SCAN-D4": 7.38, "B2GP-PLYP-D3(BJ)": 8.0, "CCSD(T)": 8.08}, {"member": "Sc(NMe2)3", "ωB97M-V": 7.58, "PBE0-D3(BJ)": 7.01, "r²SCAN-D4": 6.68, "B2GP-PLYP-D3(BJ)": 7.57}], "agreement": {"margin": 0.05, "all methods": {"on_each_member's_sign": {"agree": 3, "disagree": 0}, "on_each_pair's_order": {"agree": 3, "disagree": 0}}, "PBE0-D3(BJ) against ωB97M-V": {"on_each_member's_sign": {"agree": 3, "disagree": 0}, "on_each_pair's_order": {"agree": 3, "disagree": 0}, "mean_difference": -0.42, "mean_absolute_difference_as_percent_of_the_mean_size": 4.9, "mean_absolute_difference_in_changes_between_members_as_percent_of_their_mean_size": 11.1}, "r²SCAN-D4 against ωB97M-V": {"on_each_member's_sign": {"agree": 3, "disagree": 0}, "on_each_pair's_order": {"agree": 3, "disagree": 0}, "mean_difference": -0.643, "mean_absolute_difference_as_percent_of_the_mean_size": 7.5, "mean_absolute_difference_in_changes_between_members_as_percent_of_their_mean_size": 19.4}, "B2GP-PLYP-D3(BJ) against ωB97M-V": {"on_each_member's_sign": {"agree": 3, "disagree": 0}, "on_each_pair's_order": {"agree": 3, "disagree": 0}, "mean_difference": -0.0333, "mean_absolute_difference_as_percent_of_the_mean_size": 0.4, "mean_absolute_difference_in_changes_between_members_as_percent_of_their_mean_size": 3.6}, "CCSD(T) against ωB97M-V": {"on_each_member's_sign": {"agree": 2, "disagree": 0}, "on_each_pair's_order": {"agree": 1, "disagree": 0}, "mean_difference": 0.055, "mean_absolute_difference_as_percent_of_the_mean_size": 0.6, "mean_absolute_difference_in_changes_between_members_as_percent_of_their_mean_size": 2.4}}}, {"quantity": "the adiabatic ionisation energy, in eV", "methods_and_checks": ["Single points in PySCF, in a triple-zeta basis with diffuse functions (quadruple zeta for CCSD(T)), on ωB97X-D3(BJ) structures, with a shared spin–orbit shift and, unless the value is vertical, zero-point energy. A member may never have been made. Each ion has the lowest form that any start reached. Other isomers weren't searched for, and may lie lower. The check that follows covers only the members that are marked as within it. On 23 measured adiabatic ionisation energies of transition metals' compounds (small oxides, carbonyls, Cp compounds and three monofluorides), ωB97M-V is off by a mean of 0.22 eV (2.9%), which passes the limit of 5% that was set beforehand, as do its trends."], "members": [{"member": "ScH3", "note": "ScH3⁺ has 1 new H–H contact at a bonding distance (0.76 Å). So this value isn't comparable with an intact ion's.", "ωB97M-V": 7.25, "PBE0-D3(BJ)": 7.2, "r²SCAN-D4": 7.27, "B2GP-PLYP-D3(BJ)": 7.29, "CCSD(T)": 7.48}, {"member": "ScH(NMe2)2", "ωB97M-V": 7.43, "PBE0-D3(BJ)": 7.3, "r²SCAN-D4": 7.23, "B2GP-PLYP-D3(BJ)": 7.45, "CCSD(T)": 7.57}, {"member": "Sc(NMe2)3", "ωB97M-V": 7.04, "PBE0-D3(BJ)": 6.88, "r²SCAN-D4": 6.74, "B2GP-PLYP-D3(BJ)": 7.04}], "agreement": {"margin": 0.05, "all methods": {"on_each_member's_sign": {"agree": 3, "disagree": 0}, "on_each_pair's_order": {"agree": 2, "disagree": 0, "too_close_to_tell": 1}}, "PBE0-D3(BJ) against ωB97M-V": {"on_each_member's_sign": {"agree": 3, "disagree": 0}, "on_each_pair's_order": {"agree": 3, "disagree": 0}, "mean_difference": -0.113, "mean_absolute_difference_as_percent_of_the_mean_size": 1.6, "mean_absolute_difference_in_changes_between_members_as_percent_of_their_mean_size": 28.2}, "r²SCAN-D4 against ωB97M-V": {"on_each_member's_sign": {"agree": 3, "disagree": 0}, "on_each_pair's_order": {"agree": 2, "disagree": 0, "too_close_to_tell": 1}, "mean_difference": -0.16, "mean_absolute_difference_as_percent_of_the_mean_size": 2.4, "mean_absolute_difference_in_changes_between_members_as_percent_of_their_mean_size": 82.1}, "B2GP-PLYP-D3(BJ) against ωB97M-V": {"on_each_member's_sign": {"agree": 3, "disagree": 0}, "on_each_pair's_order": {"agree": 3, "disagree": 0}, "mean_difference": 0.02, "mean_absolute_difference_as_percent_of_the_mean_size": 0.3, "mean_absolute_difference_in_changes_between_members_as_percent_of_their_mean_size": 10.3}, "CCSD(T) against ωB97M-V": {"on_each_member's_sign": {"agree": 2, "disagree": 0}, "on_each_pair's_order": {"agree": 1, "disagree": 0}, "mean_difference": 0.185, "mean_absolute_difference_as_percent_of_the_mean_size": 2.5, "mean_absolute_difference_in_changes_between_members_as_percent_of_their_mean_size": 50.0}}}, {"quantity": "the adiabatic electron affinity, in eV", "methods_and_checks": ["Single points in PySCF, in a triple-zeta basis with diffuse functions (quadruple zeta for CCSD(T)), on ωB97X-D3(BJ) structures, with a shared spin–orbit shift and, unless the value is vertical, zero-point energy. A member may never have been made. Each ion has the lowest form that any start reached. Other isomers weren't searched for, and may lie lower. The check that follows covers only the members that are marked as within it. On 36 measured adiabatic electron affinities of transition metals' compounds (mostly oxides and carbonyls, with only two halides), ωB97M-V is off by a mean of 0.20 eV (9.8%), which passes the limit of 12% that was set beforehand, as do its trends."], "members": [{"member": "ScH3", "ωB97M-V": 0.9, "PBE0-D3(BJ)": 0.94, "r²SCAN-D4": 1.0, "B2GP-PLYP-D3(BJ)": 0.81, "CCSD(T)": 0.8}, {"member": "ScH(NMe2)2", "ωB97M-V": 0.22, "PBE0-D3(BJ)": 0.36, "r²SCAN-D4": 0.43, "B2GP-PLYP-D3(BJ)": 0.28, "CCSD(T)": 0.36}, {"member": "Sc(NMe2)3", "ωB97M-V": 0.18, "PBE0-D3(BJ)": 0.34, "r²SCAN-D4": 0.42, "B2GP-PLYP-D3(BJ)": 0.26}], "agreement": {"margin": 0.05, "all methods": {"on_each_member's_sign": {"agree": 3, "disagree": 0}, "on_each_pair's_order": {"agree": 2, "disagree": 0, "too_close_to_tell": 1}}, "PBE0-D3(BJ) against ωB97M-V": {"on_each_member's_sign": {"agree": 3, "disagree": 0}, "on_each_pair's_order": {"agree": 2, "disagree": 0, "too_close_to_tell": 1}, "mean_difference": 0.113, "mean_absolute_difference_as_percent_of_the_mean_size": 26.2, "mean_absolute_difference_in_changes_between_members_as_percent_of_their_mean_size": 16.7}, "r²SCAN-D4 against ωB97M-V": {"on_each_member's_sign": {"agree": 3, "disagree": 0}, "on_each_pair's_order": {"agree": 2, "disagree": 0, "too_close_to_tell": 1}, "mean_difference": 0.183, "mean_absolute_difference_as_percent_of_the_mean_size": 42.3, "mean_absolute_difference_in_changes_between_members_as_percent_of_their_mean_size": 19.4}, "B2GP-PLYP-D3(BJ) against ωB97M-V": {"on_each_member's_sign": {"agree": 3, "disagree": 0}, "on_each_pair's_order": {"agree": 2, "disagree": 0, "too_close_to_tell": 1}, "mean_difference": 0.0167, "mean_absolute_difference_as_percent_of_the_mean_size": 17.7, "mean_absolute_difference_in_changes_between_members_as_percent_of_their_mean_size": 23.6}, "CCSD(T) against ωB97M-V": {"on_each_member's_sign": {"agree": 2, "disagree": 0}, "on_each_pair's_order": {"agree": 1, "disagree": 0}, "mean_difference": 0.02, "mean_absolute_difference_as_percent_of_the_mean_size": 21.4, "mean_absolute_difference_in_changes_between_members_as_percent_of_their_mean_size": 35.3}}}, {"quantity": "the peak of the total cross section for ionisation by electrons, in Å²", "methods_and_checks": ["The binary-encounter-Bethe (BEB) model, on PySCF's Hartree–Fock orbitals with its threshold moved to DFT's ionisation energy, or on G₀W₀'s levels from ωB97X-D3(BJ). Both have core potentials beyond Ne. On 1 measured peak cross section of a transition metal's compound, BEB on Hartree–Fock's levels is off by 0.30 Å² (2.0%), but that is too few to judge."], "members": [{"member": "ScH3", "BEB on Hartree–Fock's levels": 5.88, "BEB on G₀W₀'s levels": 5.87}, {"member": "ScH(NMe2)2", "BEB on Hartree–Fock's levels": 19.8, "BEB on G₀W₀'s levels": 22.3}, {"member": "Sc(NMe2)3", "BEB on Hartree–Fock's levels": 27.2, "BEB on G₀W₀'s levels": 31.1}], "agreement": {"BEB on G₀W₀'s levels against BEB on Hartree–Fock's levels": {"on_each_member's_sign": {"agree": 3, "disagree": 0}, "on_each_pair's_order": {"agree": 3, "disagree": 0}, "mean_difference": 2.13, "mean_absolute_difference_as_percent_of_the_mean_size": 12.1, "mean_absolute_difference_in_changes_between_members_as_percent_of_their_mean_size": 18.3}}}, {"quantity": "the mean static electronic polarisability, in Å³", "methods_and_checks": ["ωB97M-V without its VV10 term, in PySCF, with all electrons in x2c-TZVPPall and diffuse functions. The polarisability is the electronic part alone, from the dipole in small static fields. The check that follows covers only the members that are marked as within it. On 16 measured polarisabilities (of hydrides, halides, three metallocenes and OsO4), ωB97M-V is off by a mean of 0.31 Å³ (3.6%), which passes the limit of 6% that was set beforehand, as do its trends."], "members": [{"member": "ScH3", "ωB97M-V": 6.77}, {"member": "ScH(NMe2)2", "ωB97M-V": 16.9}, {"member": "Sc(NMe2)3", "ωB97M-V": 21.8}]}]}